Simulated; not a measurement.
{"formula": "Ag8SiS6", "space_group": "Pna2_1", "property": "electric field gradients and quadrupole couplings", "method": {"name": "r²SCAN", "program": "dft", "known_error": "In our tests on 74 crystals, 83 quadrupole couplings of various elements lay typically 10% from the measured ones, and within 25% four times in five, though small ones can be far off."}, "notes": ["The gradients are for atoms at rest. Vzz is the tensor's principal value of largest size. A coupling is the size of eQVzz/h, for the isotope's tabulated quadrupole moment Q (Stone, IAEA, INDC(NDS)-0833, 2021). A site's number counts its element's sites in the structure's order.", "The remaining notes are on the crystal's structure and ground state.", "r²SCAN puts Cu's and Ag's filled d levels too high, so such a compound's gap is typically 0.6 to 1.1 eV too narrow, and can close."], "caution": "Some of these results are doubtful; see the notes after them.", "values": {"sites": {"Ag1": {"Vzz_1e21_V_per_m2": 11.3, "asymmetry": 0.55}, "Ag2": {"Vzz_1e21_V_per_m2": 1.62, "asymmetry": 0.92}, "Ag3": {"Vzz_1e21_V_per_m2": -7.29, "asymmetry": 0.98}, "Ag4": {"Vzz_1e21_V_per_m2": -11.7, "asymmetry": 0.65}, "Ag5": {"Vzz_1e21_V_per_m2": 13.1, "asymmetry": 0.31}, "Ag6": {"Vzz_1e21_V_per_m2": 9.73, "asymmetry": 0.43}, "Ag7": {"Vzz_1e21_V_per_m2": -6.44, "asymmetry": 0.85}, "Ag8": {"Vzz_1e21_V_per_m2": -15.2, "asymmetry": 0.2}, "Si": {"Vzz_1e21_V_per_m2": 0.59, "asymmetry": 0.53}, "S1": {"Vzz_1e21_V_per_m2": 8.16, "asymmetry": 0.48, "Vzz_axis": "towards a neighbouring Si", "isotope": "33S", "quadrupole_coupling_size_MHz": 13.7, "highest_NQR_line_MHz": 7.11}, "S2": {"Vzz_1e21_V_per_m2": -2.31, "asymmetry": 0.89, "Vzz_axis": "at 55° to its shortest bond (to Ag)", "isotope": "33S", "quadrupole_coupling_size_MHz": 3.88, "highest_NQR_line_MHz": 2.18}, "S3": {"Vzz_1e21_V_per_m2": 7.56, "asymmetry": 0.65, "Vzz_axis": "towards a neighbouring Si", "isotope": "33S", "quadrupole_coupling_size_MHz": 12.7, "highest_NQR_line_MHz": 6.77}, "S4": {"Vzz_1e21_V_per_m2": 2.6, "asymmetry": 0.86, "Vzz_axis": "at 54° to its shortest bond (to Ag)", "isotope": "33S", "quadrupole_coupling_size_MHz": 4.36, "highest_NQR_line_MHz": 2.44}, "S5": {"Vzz_1e21_V_per_m2": 7.53, "asymmetry": 0.64, "Vzz_axis": "towards a neighbouring Si", "isotope": "33S", "quadrupole_coupling_size_MHz": 12.6, "highest_NQR_line_MHz": 6.73}, "S6": {"Vzz_1e21_V_per_m2": 8.13, "asymmetry": 0.29, "Vzz_axis": "towards a neighbouring Si", "isotope": "33S", "quadrupole_coupling_size_MHz": 13.6, "highest_NQR_line_MHz": 6.92}}}, "structure": {"cell": {"a": 15.084, "b": 7.463, "c": 10.571}, "sites": [["Ag", "4a", 0.0125, 0.0155, 0], ["Ag", "4a", 0.0611, 0.2333, 0.2249], ["Ag", "4a", 0.0684, 0.5717, 0.9063], ["Ag", "4a", 0.0888, 0.607, 0.5813], ["Ag", "4a", 0.1325, 0.2682, 0.7569], ["Ag", "4a", 0.2243, 1.0028, 0.9708], ["Ag", "4a", 0.2308, 0.8765, 0.5767], ["Ag", "4a", 0.2404, 0.6299, 0.7915], ["Si", "4a", 0.1233, 0.732, 0.2378], ["S", "4a", 0.0075, 0.7275, 0.1214], ["S", "4a", 0.1137, 0.8259, 0.7559], ["S", "4a", 0.1214, 0.502, 0.3589], ["S", "4a", 0.1204, 0.269, -0.0058], ["S", "4a", 0.1275, 0.9642, 0.3579], ["S", "4a", 0.236, 0.728, 0.1166]], "relaxed_in": "r²SCAN", "starting_structure": "a measured one from the Crystallography Open Database"}, "ground_state": {"method": "r²SCAN", "program": "dft", "energy_above_hull_meV_per_atom": 0, "magnetic_order": "none"}, "notes_on_the_results": {"notes": ["By Löwdin's projections, S1's p orbital along the axis of Vzz holds 1.40 electrons, and the two across it 1.72 each on average; S3's p orbital along the axis of Vzz holds 1.40 electrons, and the two across it 1.71 each on average; S6's p orbital along the axis of Vzz holds 1.39 electrons, and the two across it 1.72 each on average. These counts move charge from anions to cations, so they compare only between sites with like neighbours, and to about 0.03 electron. In our tests such counts followed large changes of a gradient, but not always those of about 10%.", "Where the asymmetry is near 1, Vzz's sign and axis say little.", "The remaining notes are on the crystal's structure and ground state.", "The crystal's relaxation moved far from the starting structure."]}, "run_times": {"this_property": ["r²SCAN single point with electric field gradients (60 atoms, 36 k-points): 85 s on 16 vCPUs (AMD EPYC).", "r²SCAN single point (60 atoms, 36 k-points): 2.5 min on 16 vCPUs (AMD EPYC).", "Together these used 63 vCPU-minutes."]}}